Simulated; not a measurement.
{"formula": "Ba4AgZn3", "space_group": "Pmm2", "property": "surface energy and work function", "of": {"face": "(0 1 0)", "terminations": ["Ba2AgZn, with Ba2Zn2 at 2.37 Å beneath it as cut", "Ba2Zn2, with Ba2AgZn at 2.37 Å beneath it as cut"]}, "method": {"name": "r²SCAN on a slab", "program": "dft", "known_error": "In our r²SCAN tests, work functions were 0.2 eV too low on average and up to 0.7 (37 faces of 16 crystals), and five elements' mean surface energies within 21% of measurement; compounds' are untested."}, "notes": ["The surface stress is rough: in our test on one face of a metal, it went from 0.8 to 1.9 N/m with the mesh and the thickness.", "The cut breaks 10.0 Ba–Ba (4.11 to 4.26 Å), 10.0 Ba–Zn (3.66 to 3.68 Å), 3.3 Ba–Ag (3.66 Å), 1.7 Ag–Zn (2.68 Å) and 1.7 Zn–Zn (2.60 Å) bonds per nm², for the two new faces together.", "The slab's two sides differ, so its energy and stress are their means, and any pair of numbers is in the order of the terminations.", "The slab is bare and stoichiometric. A learned potential (PET-OMat) chose its cut and starting positions, from which r²SCAN relaxed it, with its middle held. A reconstruction may have been missed, and no other thickness was tried."], "caution": "Some of these results are doubtful; see the notes after them.", "values": {"mean_surface_energy_J_per_m2": 0.46, "work_function_eV": [2.35, 2.32], "mean_tensile_surface_stress_averaged_over_directions_N_per_m": 0.2, "outer_atoms_move_out_from_slab_middle_A": [{"Ba": 0.13, "Ag": -0.27, "Zn": -0.44}, {"Ba": 0.13, "Zn": {"least": -0.43, "greatest": -0.28}}]}, "structure": {"cell": {"a": 5.115, "b": 4.745, "c": 11.698}, "sites": [["Ba", "1a", 0, 0, 0], ["Ba", "1b", 0, 0.5, 0.287], ["Ba", "1c", 0.5, 0, 0.4949], ["Ba", "1d", 0.5, 0.5, 0.7912], ["Ag", "1a", 0, 0, 0.6966], ["Zn", "1b", 0, 0.5, 0.5898], ["Zn", "1c", 0.5, 0, 0.1877], ["Zn", "1d", 0.5, 0.5, 0.0975]], "relaxed_in": "r²SCAN", "starting_structure": "a calculated one from the Alexandria database", "slab": {"atoms": 24, "thickness_A": 14.2, "surface_cell": {"a": 5.11, "b": 11.7, "gamma": 90.0}}}, "ground_state": {"method": "r²SCAN", "program": "dft", "energy_above_hull_meV_per_atom": 21, "magnetic_order": "none"}, "notes_on_the_results": {"notes": ["Those differ slightly, which adds to the error of any difference between the runs, and can by itself fail a check."]}, "run_times": {"this_property": ["The learned potential PET-OMat, first guess at the structure, which DFT may not use (8 atoms): 8 s on 4 vCPUs (AMD EPYC).", "The learned potential PET-OMat, screening and relaxations of candidate slabs, 3 runs (at most 112 atoms): from 24 s (1 face) to 3.5 min (12 faces) on 16 vCPUs (AMD EPYC), summing to 4.3 min.", "r²SCAN relaxation in a fixed cell, 2 runs (8 atoms, 64 k-points, cell with vacuum, 4 steps): 51 to 68 s each on 16 vCPUs (Intel Xeon).", "r²SCAN single point, 2 runs (8 atoms, 132 k-points, cell with vacuum): 50 to 51 s each on 4 vCPUs (Intel Xeon).", "r²SCAN single point, 5 runs: from 12 s (8 atoms, 792 k-points) to 82 s (24 atoms, 55 k-points, cell with vacuum) on 16 vCPUs, summing to 3.6 min.", "r²SCAN relaxation in a fixed cell, 2 runs (24 atoms, 32 k-points, cell with vacuum): 51 s (4 steps) and 1.8 min (5 steps) on 16 vCPUs.", "Together these used 3.5 vCPU-hours.", "These runs were for 4 cuts of its faces together."]}}